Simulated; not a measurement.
{"fragment": "CH3Cl", "formula": "CH3Cl", "face": "TiN(100)", "about": "Part of a network of reactions for the thermal atomic layer deposition of TiN on itself. The slab was cut from the crystal at rev-vdW-DF2's lattice (a = 4.230 Å), and is 6.4 Å thick, with its lowest 50% of atoms held and N and Ti outermost. In rev-vdW-DF2 it had the lowest surface energy of 6 endings with the film's own formula, of 6 low-index faces that aren't polar, each in its smallest cell. In rev-vdW-DF2's tests of this slab with Cl, CO and an adatom, a finer k-mesh than the energies' moved an energy of adsorption by up to 0.03 eV (1.4%), a wider cell (where the site was the same) by 0.010 eV (0.5%), and more held layers by 0.12 eV (6.2%), where the percentages are of those energies' mean size. Its low work function can bring the program's warning of density in the vacuum, but 7.5 Å more vacuum moved the energies of NH₃, NH₂ and Br by under 0.001 eV (0.1% of their binding). Vibrations are taken on a rigid slab, so by the reduced mass the stretch of a bond to one of its N, other than H's, can be a quarter or more too low.", "method": "Plane-wave PAW DFT. rev-vdW-DF2 made the structures and vibrations, from starts that learned potentials proposed, and r²SCAN+rVV10, optB88-vdW and RPBE are single points on those structures. optB88-vdW is close kin to rev-vdW-DF2, so their agreement shows little, and RPBE has no dispersion, so it binds large fragments too weakly. A star marks what is adsorbed. Each fragment is alone in its cell on a clean face, where a film that grows is crowded and rough. Energies are electronic, with no zero-point energy unless they say so. The slab is Ti48N48, with its lowest 48 atoms held, in a cell of 1.07 nm² by 25 Å, with a dipole correction. Its k-mesh is 2×2 shifted for structures and 3×3 for energies, which are extrapolated from a Gaussian smearing of 0.2 eV. Each energy had a search for lower electronic states. rev-vdW-DF2's also tested for a magnet, and the other methods have spin only where it found one. Free molecules and solids were relaxed in rev-vdW-DF2 too, in cells and meshes of their own, and each method has one cutoff for them and the slab. Atoms count as bonded within 1.22 times the sum of their covalent radii plus 0.1 Å, and hollows of different stacking aren't told apart. Wavenumbers are with the slab held still, so by the reduced mass the stretch of a bond to one of its atoms is too low, by up to about half where that atom is much the lighter.", "search": "The learned potential PET-MAD relaxed 40 starts, which were made by docking it at random sites. It then tried 16 changes to the lowest. Another learned potential relaxed 96 more starts. DFT relaxed 5 of the proposed structures.", "known_errors": ["Against 9 binding energies of H, O and small molecules on Ru, Rh and Ir, derived from measurements, the mean absolute error was 0.33 eV (29% of the mean size) in rev-vdW-DF2, 0.49 (43%) in r²SCAN+rVV10, 0.33 (29%) in optB88-vdW and 0.29 (25%) in RPBE. In rev-vdW-DF2, all of them were too strong. RPBE's error is mostly that of NH₃ and two alkanes, which it binds too weakly or not at all. In rev-vdW-DF2, 7 differences between them of over 0.2 eV (0.61 on average) were 25% off, and 100% had the right sign. So rev-vdW-DF2 missed our pass mark (0.2 eV and 25%, with differences under 50% off and 85% right in sign). Trends between faces are barely tested. No measured case had a halogen, a precursor or a large ligand, or was on Mo or a compound.", "A random 75 early fragments were searched again, about three times as hard and from another seed. In rev-vdW-DF2 that found a state over 0.1 eV lower (3% of a mean formation energy) in 6 of them, by at most 0.8 eV. The larger ones among them had had about 50 to 65 starts on PET-MAD, where later ones have 112."], "adsorption_energy_eV": {"reaction": "CH3Cl(g) → CH3Cl*", "rev-vdW-DF2": -0.46, "r²SCAN+rVV10": -0.55, "optB88-vdW": -0.53, "RPBE": 0.11, "range": "0.66 eV, 160% of their mean size (0.09 eV without RPBE)", "signs": "differ, but only by RPBE's"}, "formation_energy_eV": {"reaction": "CH4(g) + HCl(g) → CH3Cl* + H2(g)", "rev-vdW-DF2": 0.38, "r²SCAN+rVV10": 0.39, "optB88-vdW": 0.29, "RPBE": 1.04, "range": "0.75 eV, 143% of their mean size (0.10 eV without RPBE)", "signs": "agree"}, "desorption": {"about": "Whole, by detailed balance with an ideal gas, assuming that every collision sticks with no barrier, on 15 sites a nm². It may react sooner. The adsorbate's atoms vibrate harmonically on a rigid slab, with imaginary modes and those under 50 cm⁻¹ raised to that, which understates the entropy of what is loosely bound.", "°C": [200, 300, 400], "rev-vdW-DF2_zero_point_change_on_adsorbing_eV": 0.03, "free_energy_of_adsorption_at_10_Pa_eV": {"rev-vdW-DF2": [0.63, 0.84, 1.05], "r²SCAN+rVV10": [0.54, 0.75, 0.96], "optB88-vdW": [0.55, 0.77, 0.98]}, "log10_rate_constant_per_s": {"rev-vdW-DF2": [10.7, 11.4, 11.8], "r²SCAN+rVV10": [9.8, 10.6, 11.1], "optB88-vdW": [10.0, 10.8, 11.3], "range": [0.9, 0.8, 0.7]}, "unbound_at_this_structure_or_too_weakly_bound_for_a_rate_in": ["RPBE"]}, "in_rev-vdW-DF2": {"bonded": "Cl to 1 Ti", "bonds_to_the_slab_Å": {"Cl5–Ti(s)": [2.75]}, "own_bonds_Å": {"C1–H2": 1.09, "C1–H3": 1.1, "C1–H4": 1.1, "C1–Cl5": 1.8}, "bader_charge_e": -0.03, "bader_charges_e": {"C1": 0.11, "H2": 0.05, "H3": 0.06, "H4": 0.05, "Cl5": -0.3}, "work_function_eV": {"clean": 3.17, "with_it": 2.81}, "d_band_centre_of_the_bonded_atoms_when_clean_eV": 0.79, "largest_move_of_a_slab_atom_Å": 0.05, "wavenumbers_cm-1": "47 58 65 106 125 148 670 989 993 1308 1412 1433 2964 3061 3079", "structure_Å": "C1 0.00 0.00 3.14; H2 -0.04 -0.02 4.23; H3 -1.00 0.12 2.71; H4 0.50 -0.89 2.74; Cl5 0.97 1.44 2.65; Ti(s) 0.95 1.40 -0.10"}, "run_times": ["a search for a fragment's poses with the learned potential PET-MAD (101 atoms): 106 s on 16 vCPUs (AMD EPYC).", "relaxations with a learned potential, and not DFT (101 atoms): 16 s on one shared H100.", "rev-vdW-DF2 relaxation of a slab, 6 runs (96 to 101 atoms): 72 to 491 s each on 16 vCPUs (AMD EPYC, Intel Xeon).", "rev-vdW-DF2 single point on a slab, with a search for lower electronic states, 3 runs (96 to 101 atoms): 53 to 433 s each on 16 vCPUs (AMD EPYC, Intel Xeon).", "r²SCAN+rVV10 single point on a slab, with a search for lower electronic states, 2 runs (96 to 101 atoms): 141 to 549 s each on 16 vCPUs (AMD EPYC, Intel Xeon).", "optB88-vdW single point on a slab, with a search for lower electronic states, 2 runs (96 to 101 atoms): 53 to 57 s each on 16 vCPUs (AMD EPYC).", "RPBE single point on a slab, with a search for lower electronic states, 2 runs (96 to 101 atoms): 48 to 125 s each on 16 vCPUs (AMD EPYC, Intel Xeon).", "rev-vdW-DF2 force constants of an adsorbate by finite differences in the DFT code (101 atoms): 548 s on 16 vCPUs (AMD EPYC)."]}